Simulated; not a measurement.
{"formula": "NdZnSbO", "space_group": "P4/nmm", "property": "elastic stiffness", "method": {"name": "r²SCAN, from the stresses under strains of about 1% with the atoms relaxed, at 0 K", "program": "our DFT code", "known_error": "In our tests of r²SCAN on semiconductors and insulators without moments, the bulk modulus was typically 6% from the measured one (167 crystals), and the shear modulus 4%, mostly too high (57)."}, "notes": ["The constants are the independent ones, in Voigt's notation, with x along a and y in the plane of a and b.", "The first three moduli are a polycrystal's, as Hill's means of Reuss's and Voigt's bounds, and they give the sound speeds and the Debye temperature. The hydrostatic bulk modulus is a single crystal's, in the limit of zero pressure. The minimum conductivity is Cahill's estimate of what vibrations alone would carry in the same solid fully disordered, at high temperature, and isn't the crystal's.", "An elastically stable crystal can still have unstable vibrations.", "With 4f held in the core, any softening from those electrons' order or their response to a strain is left out. In our tests on 19 such crystals of trivalent lanthanides, eight of them elements, the bulk modulus was typically 4% from the measured one.", "The values leave out spin–orbit coupling.", "The remaining notes are on the crystal's structure and ground state.", "Nd is calculated as trivalent, with its 4f electrons held in the core, so their moment and levels are left out. Its PAW file is pslibrary's, regenerated with an added f projector that was set by agreement with VASP.", "The ground state's band edges weren't searched for again with spin–orbit coupling, so its gap with that may be too wide. The ground state's two gaps alone don't show whether spin–orbit coupling has inverted the bands.", "With spin–orbit coupling a gap in r²SCAN is usually too narrow, unless the bands are inverted, so it needn't be nearer the real one than the gap without.", "The ground state's values with spin–orbit coupling are our DFT code's without it, plus the changes that VASP finds in r²SCAN, since our DFT code can't add it with our PAW files that hold 4f electrons in the core."], "caution": "The crystal's structure or ground state is in some doubt; see the notes after the results.", "values": {"bulk_modulus_GPa": 69.7, "shear_modulus_GPa": 29.0, "young_modulus_GPa": 76.4, "poisson_ratio": 0.32, "elastically_stable": true, "elastic_constants_GPa": {"C11": 160, "C12": 32.1, "C13": 41.0, "C33": 94.1, "C44": 16.1, "C66": 32.6}, "density_g_per_cm3": 6.93, "hydrostatic_bulk_modulus_GPa": 68.0, "bulk_modulus_bounds_GPa": [68.0, 71.4], "shear_modulus_bounds_GPa": [25.1, 33.0], "universal_anisotropy_index": 1.6, "bulk_over_shear_modulus": 2.4, "young_moduli_along_x_y_z_GPa": [141, 141, 76.6], "linear_compressibilities_along_x_y_z_per_TPa": [3.61, 3.61, 7.48], "longitudinal_sound_speed_km_per_s": 3.95, "transverse_sound_speed_km_per_s": 2.05, "mean_sound_speed_km_per_s": 2.29, "debye_temperature_K": 248, "minimum_lattice_thermal_conductivity_W_per_m_K": 0.59}, "structure": {"origin_choice": 2, "cell": {"a": 4.171, "c": 9.57}, "sites": [["Nd", "2c", 0.25, 0.25, 0.3829], ["Zn", "2a", 0.75, 0.25, 0], ["Sb", "2c", 0.25, 0.25, 0.8191], ["O", "2b", 0.75, 0.25, 0.5]], "relaxed_in": "r²SCAN", "starting_structure": "a calculated one from the Materials Project"}, "ground_state": {"method": "r²SCAN", "program": "our DFT code", "energy_above_hull_meV_per_atom": 0, "magnetic_order_without_4f_moments": "none"}, "notes_on_the_results": {"notes": ["The remaining notes are on the crystal's structure and ground state.", "Without spin–orbit coupling, a narrow gap in r²SCAN of a compound of Sb, Te, Hg or Tl can be too wide as well as too narrow."]}, "run_times": {"this_property": ["Our DFT code, r²SCAN relaxation in a fixed cell for the elastic constants, 5 runs (8 atoms, 1,792 k-points): from 32 s (3 steps) to 2.4 min (5 steps) on 16 vCPUs (AMD EPYC), summing to 6.0 min.", "Our DFT code, r²SCAN single point for the elastic constants (8 atoms, 1,792 k-points): 48 s on 4 vCPUs (Intel Xeon Platinum 8259CL).", "Together these used 99 vCPU-minutes."]}}